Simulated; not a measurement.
{"formula": "Ca2NF", "space_group": "Fd-3m", "property": "doping limits", "method": {"name": "r²SCAN supercells of the charged native defects, at one k-point, corrected for their size, and set against HSE06's band edges", "program": "VASP 6.6.1, with our DFT code for the band edges and the permittivity, and pydefect 0.10.1 for the correction", "known_error": "Where two crystals' limits differed by 0.75 eV or more, the one with the lower value had reached the higher measured carrier density in 26 of 26 p-type pairs, mostly against three oxides, and 36 of 47 n-type ones, and in wide gaps the limits can be too hopeful by 0.7 eV or more."}, "notes": ["The limits are from vacancies of Ca, N and F; interstitial Ca, N and F; the antisites F on N, F on Ca, N on Ca, Ca on F, Ca on N and N on F. Net charges are in brackets, with any spin. With its electrons paired, each is taken at its usual charges, or, if it has none, at growing charges of both signs, up to one that is too great for it, and beyond 4 only as far as its ions' full charges lead. Unpaired electrons are tried where one of those states has a level for them. A listed state needn't be the defect's stable one anywhere in the gap, and at a high charge may include carriers that the host traps beside it. The supercell has 64 atoms, and its images lie 9.9 Å apart. There, at one mean-value k-point, away from Γ, VASP relaxed 112 defect structures with PBEsol, and then, with r²SCAN, each defect's best at each charge that it held. A relaxation stops, often at its first step in the second functional, once it is predicted to gain under 4 meV more in the first or 8 meV in the second, and that gain is counted. One that runs out of steps may have up to 50 meV left. The size correction (after Kumagai and Oba) uses a static permittivity of 17.0.", "A limit is the Fermi level at which the first of these native defects costs nothing, and says nothing of whether a dopant dissolves or is shallow. The growth may be as rich in F as the element is at 0 K, and isn't limited by the hot gas.", "The remaining notes are on the crystal's structure and ground state.", "The gap in r²SCAN is typically 20 to 30% too narrow, by our tests."], "caution": "Some of these results are doubtful; see the notes after them.", "values": {"host_band_gap_eV": 3.0, "p_type_limit_above_valence_band_eV": 0.83, "n_type_limit_below_conduction_band_eV": 1.09, "growth_for_these_limits": "the best for each doping"}, "structure": {"origin_choice": 2, "cell": {"a": 9.93}, "sites": [["Ca", "32e", 0.2396, 0.2396, 0.2396], ["N", "16c", 0, 0, 0], ["F", "16d", 0.5, 0.5, 0.5]], "relaxed_in": "r²SCAN", "starting_structure": "a calculated one from the Open Quantum Materials Database"}, "ground_state": {"method": "r²SCAN", "program": "our DFT code", "energy_above_hull_meV_per_atom": 0, "magnetic_order": "none"}, "notes_on_the_results": {"notes": ["Aligned by the mean electrostatic potential, HSE06's valence-band top lies 0.48 eV below r²SCAN's, and its conduction-band bottom 0.24 eV above r²SCAN's, whose gap is 2.27 eV with the supercell's settings. The chemical potentials are bounded by the crystal's competing phases, calculated in our DFT code with r²SCAN at 0 K, and by N₂ at 1000 K and 1 bar, with free energies from CODATA and the NIST-JANAF tables. Any lower form of its own formula is ignored.", "p-type limit: 0.83 eV, counted from the valence-band top into the gap. With the Fermi level there, F on N (2+) costs nothing. This is in the growth that favours p-type doping most, with chemical potentials, counted from the elements at 0 K, of −0.90 eV for Ca, −1.03 eV for N and −6.21 eV for F, in equilibrium with N₂ gas at 1000 K and 1 bar and solid Ca₃N₂ from the Materials Project.", "In that growth, with the Fermi level at the valence-band top, the formation energies, in the order in which the donors would pin it, are −1.65 eV for F on N (2+), −0.60 eV for the F vacancy (+), −1.14 eV for the N vacancy (2+, spin 1/2), −1.30 eV for the N vacancy (3+), 0.27 eV for interstitial N (3+), 0.37 eV for interstitial N (2+, spin 1/2), 0.27 eV for the N vacancy (+), 1.10 eV for N on Ca (3+), 2.06 eV for Ca on N (5+), 1.98 eV for Ca on N (4+, spin 1/2), 1.60 eV for Ca on F (3+), 0.83 eV for interstitial N (+, spin 1), 1.86 eV for Ca on F (2+, spin 1/2), 2.86 eV for Ca on N (3+), 2.20 eV for N on Ca (2+, spin 1/2), 2.76 eV for interstitial Ca (2+), 3.52 eV for Ca on N (2+, spin 1/2), 3.11 eV for N on Ca (+), 3.15 eV for Ca on F (+) and 5.36 eV for Ca on N (+). Where a defect costs more at a greater charge, by these energies it never takes that charge with the Fermi level in the gap. F on N (2+) has 6 Ca at 2.52 Å, where N had 6 Ca at 2.38 Å.", "n-type limit: 1.09 eV, counted from the conduction-band bottom into the gap. With the Fermi level there, interstitial F (−) costs nothing. This is in the growth that favours n-type doping most, with chemical potentials, counted from the elements at 0 K, of −0.02 eV for Ca, −2.64 eV for N and −6.36 eV for F, in equilibrium with solid CaF₂ from the Materials Project and solid Ca₂N from the Materials Project.", "In that growth, with the Fermi level at the conduction-band bottom, the formation energies, in the order in which the acceptors would pin it, are −1.09 eV for interstitial F (−), −0.60 eV for the F vacancy (−), −1.06 eV for N on F (2−), −0.89 eV for the F vacancy (2−, spin 1/2), −0.98 eV for interstitial N (3−), −0.23 eV for the N vacancy (2−, spin 1/2), 0.16 eV for the N vacancy (−), 0.52 eV for F on Ca (3−), 0.63 eV for the N vacancy (3−), 0.49 eV for interstitial N (2−, spin 1/2), 1.15 eV for the Ca vacancy (2−), 0.72 eV for N on F (−, spin 1/2), 1.82 eV for F on Ca (2−, spin 1/2), 4.73 eV for N on Ca (3−), 6.82 eV for Ca on F (4−, spin 1/2), 6.20 eV for Ca on F (3−, spin 1), 4.91 eV for Ca on N (2−, spin 3/2), 4.93 eV for N on Ca (2−, spin 1/2), 2.79 eV for the Ca vacancy (−, spin 1/2), 2.89 eV for interstitial N (−), 10.97 eV for Ca on N (3−), 4.99 eV for Ca on N (−, spin 1), 5.29 eV for N on Ca (−, spin 1) and 6.96 eV for F on Ca (−). Where a defect costs more at a greater charge, by these energies it never takes that charge with the Fermi level in the gap. For a lower form of F on Ca (3−), N on Ca (4−), Ca on F (−), Ca on F (2−), a lower form of Ca on F (4−, spin 1/2) and a lower form of Ca on N (3−) there is only a rough estimate from PBEsol, by which each would pin the Fermi level later. Interstitial F (−) has 4 Ca at 2.33 Å and 4 F at 2.74 to 2.77 Å.", "HSE06 often falls short in a gap this wide. DD-RSH-CAM, a hybrid whose exact exchange follows the crystal's screening in r²SCAN, puts the band edges 3.9 eV apart, by our DFT code and without spin–orbit coupling. With its edges in place of HSE06's, the same defects would give a p-type limit of 1.39 eV and an n-type limit of 1.38 eV. In our tests on four oxides and nitrides, published n-type limits lay within about 0.2 eV of DD-RSH-CAM's, and three p-type ones between the two hybrids'.", "Interstitial F (+) and F on Ca (+) are left out, since each doesn't hold that charge here, and takes electrons from the valence band or from distant atoms. N on Ca (5−) is left out, since it doesn't hold that charge here, and gives electrons to the conduction band or to distant atoms. Whether a defect holds a charge was tested only in PBEsol or r²SCAN, so a state that is left out might be held with the Fermi level between r²SCAN's band edge and HSE06's. One of the runs for Ca on N (2−, spin 3/2) gave no usable energy, so a cheaper form may have been missed. A hole or an electron in a wide orbital that is made of a band's own states is taken to move with that band's edge from r²SCAN to HSE06. The formation energies above include that change, which is 0.49 eV for Ca on N (3−).", "Another form of this crystal is 4 meV per atom lower, so this one may be unstable to a distortion that this supercell can't hold."]}, "run_times": {"this_property": ["Our DFT code, r²SCAN single point (16 atoms, 4×4×4 k-mesh): 9 s on 4 vCPUs (AMD EPYC).", "Our DFT code, HSE06 single point (16 atoms, 4×4×4 k-mesh): 20 s on 16 vCPUs (AMD EPYC).", "Our DFT code, r²SCAN single point with band energies (16 atoms, 4×4×4 k-mesh, bands at 4 k-points): 9 s on 4 vCPUs (AMD EPYC).", "Our DFT code, r²SCAN DFPT Γ-point phonons, permittivity and Born charges with their ground state (16 atoms, 4×4×4 k-mesh, further k-points of its own for the field's response): 19 s on 16 vCPUs (AMD EPYC).", "pydefect, finite-size charge corrections, 163 runs: 2 to 4 s each on 4 vCPUs, summing to 6.1 min.", "Our DFT code, r²SCAN DFPT permittivity and Born charges with their ground state (16 atoms, 4×4×4 k-mesh, further k-points of its own for the field's response): 15 s on 16 vCPUs (AMD EPYC).", "Our DFT code, RPA@r²SCAN dielectric matrix at one q-point with its ground state (16 atoms, 4 k-points, 1,021 empty bands, 150 eV screening cutoff): 18 s on 16 vCPUs (AMD EPYC).", "Our DFT code, DD-RSH-CAM single point (16 atoms, 4×4×4 k-mesh): 36 s on 16 vCPUs (AMD EPYC).", "Its runs, timed or not, include those on the perfect crystal, and any on an element, but not those behind its hull of competing phases."]}}